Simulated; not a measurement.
{"formula": "KTcF8", "space_group": "P4/nmm", "property": "relaxed structure and formation energy", "method": {"name": "r²SCAN", "program": "dft", "known_error": "On oxides and halides in our tests, it missed measured formation enthalpies by 0.07 eV per atom and volumes by 1% on average. Its competing phases and elements may have used any of our builds. Put on one zero, their energies agreed within 0.13 meV per atom in nine of ten, but about one magnetic run in fifty ended in another state."}, "notes": ["A learned potential took the relaxation's first steps, and DFT finished it. No distortion of lower symmetry was looked for, except any that an order of spins or orbitals brings, so the crystal may be unstable against one.", "The hull is built from a list of measured and predicted phases of these elements, in the same method. Most of those were relaxed by a learned potential and then loosely by DFT, which in a few left the potential's cell as it was.", "In our tests the cohesive energies of 22 transition metals missed by 0.4 eV per atom on average, and a compound carries its elements' errors in proportion.", "The density takes Tc's mass number as 98.", "A label such as F1 counts that element's sites, in the structure's order.", "The formation energy is relative to bcc K, hcp Tc and F₂ molecules.", "Our list of phases has no other structure of this formula, so none was compared.", "Technetium has no stable isotope, so this crystal is radioactive.", "The gap of a halide in r²SCAN is typically 25 to 35% too narrow, by our tests."], "structure": {"origin_choice": 2, "cell": {"a": 7.306, "c": 4.929}, "sites": [["K", "2a", 0.75, 0.25, 0], ["Tc", "2c", 0.25, 0.25, 0.3923], ["F", "8i", 0.25, 0.0309, 0.5949], ["F", "8j", 0.0962, 0.0962, 0.1795]], "relaxed_in": "r²SCAN", "before_relaxation": {"source": "a guess, made by putting other elements into another crystal's structure, and relaxing or resizing it with learned potentials", "space_group": "P4/nmm", "origin_choice": 2, "cell": {"a": 7.199, "c": 4.947}, "sites": [["K", "2a", 0.75, 0.25, 0], ["Tc", "2c", 0.25, 0.25, 0.3911], ["F", "8i", 0.25, 0.0272, 0.5924], ["F", "8j", 0.0935, 0.0935, 0.1797]]}}, "values": {"formation_energy_eV_per_atom": -2.218, "energy_above_hull_meV_per_atom": 0, "cohesive_energy_eV_per_atom": 3.63, "band_gap_eV": 1.18, "gap_is_direct": false, "least_direct_gap_eV": 1.23, "density_g_per_cm3": 3.65, "volume_Å3_per_atom": 13.16, "magnetic_order": "none", "dimensions_of_bonding": 3, "is_polar": false, "nearest_neighbours_Å": {"Tc–F": 1.89, "K–F": 2.86}, "neighbours": {"K": "12 F (4 at 2.86 and 8 at 2.91 Å)", "Tc": "8 F (4 at 1.89 and 4 at 1.90 Å) [TcF₈ square antiprism]", "F1": "1 Tc at 1.89 Å and 1 K at 2.86 Å", "F2": "1 Tc at 1.90 Å and 2 K at 2.91 Å"}, "lowest_mixture_of_other_formulas": [{"formula": "TcF7", "space_group": "P-1", "share_of_atoms": 0.533, "formation_energy_eV_per_atom": -1.948, "structure_is_by_analogy": true}, {"formula": "K2TcF7", "space_group": "P2_1/c", "share_of_atoms": 0.333, "formation_energy_eV_per_atom": -2.732, "structure_is_by_analogy": true}, {"formula": "KF3", "space_group": "Pnma", "share_of_atoms": 0.133, "formation_energy_eV_per_atom": -1.571, "structure_is_by_analogy": true}], "energy_above_that_mixture_meV_per_atom": -60}, "notes_on_the_results": {"notes": ["The relaxed crystal is itself among the listed phases, one built by analogy with a form of CsReF₈.", "No moments survive from a start with parallel spins.", "The band gap is indirect, from Z to Γ. The least direct gap lies at Γ."]}, "run_times": {"relaxation_and_ground_state": ["The learned potential PET-MAD, first guess at the structure, which DFT may not use (20 atoms): 8 s on 4 vCPUs (Intel Xeon).", "r²SCAN single point, 2 runs (20 atoms): 15 s (144 k-points) and 17 s (48 k-points, spin-polarised) on 4 vCPUs (Intel Xeon).", "r²SCAN relaxation (20 atoms, 48 k-points, 6 steps): 15 s on 4 vCPUs (AMD EPYC).", "r²SCAN single point with band energies, 2 runs (20 atoms, 48 k-points): 8 s (bands at 6 k-points) and 11 s (bands at 33 k-points) on 4 vCPUs (AMD EPYC).", "Together these used 4.9 vCPU-minutes."]}}